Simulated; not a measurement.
{"formula": "Cs2Ce2HfS6", "space_group": "C2/m", "property": "band gap", "method": {"name": "HSE06, without phonons or spin–orbit coupling", "program": "dft", "known_error": "We have no test on such magnets, and in our tests on 44 magnetic insulators of 3d metals HSE06 missed the measured gap by 0.7 eV on average."}, "notes": ["The least direct gap is taken within one spin.", "Spin–orbit coupling, which is left out, splits a partly filled f shell, and may change this gap markedly.", "Coordinates of k are in the reciprocal axes of the conventional cell.", "The remaining notes are on the crystal's structure and ground state.", "r²SCAN leaves the 4f electron of trivalent Ce at the Fermi level, which can make an insulator a metal. A partly filled 4f shell has several states in r²SCAN, and a calculation can end in one that is up to 0.1 eV per atom above the lowest.", "r²SCAN+rVV10 can choose the wrong magnetic order, or give one to a crystal that really has none."], "caution": "The crystal's structure or ground state is in some doubt; see the notes after the results.", "values": {"band_gap_eV": 2.78, "gap_type": "indirect", "valence_top_at": "Γ", "conduction_bottom_at": "zone-boundary point k = (0, 1, 0)", "least_direct_gap_eV": 2.81, "least_direct_gap_at": "zone-boundary point k = (0, 1, 0)", "band_gap_with_spin_orbit_eV": null}, "structure": {"cell": {"a": 7.063, "b": 12.087, "c": 8.477, "beta": 106.6}, "sites": [["Cs", "4g", 0, 0.1717, 0], ["Ce", "4h", 0, 0.3338, 0.5], ["Hf", "2c", 0, 0, 0.5], ["S", "4i", 0.2396, 0, 0.3214], ["S", "8j", 0.2141, 0.1523, 0.6792]], "relaxed_in": "r²SCAN+rVV10", "starting_structure": "a calculated one from the Alexandria database"}, "ground_state": {"method": "r²SCAN+rVV10", "program": "dft", "energy_above_hull_meV_per_atom": 32, "band_gap_eV": 0.55, "band_gap_with_spin_orbit_eV": 0.52, "magnetic_order": "ferromagnetic", "kind_of_order_is_decided_in_this_method": false}, "notes_on_the_results": {"notes": ["Both edges belong to the majority spin.", "HSE06 was started in more than one way, since it can stay in whichever state of an open shell it begins with.", "The run that is given began from a filling of the orbitals that a search in PBEsol+U had found, with a U on the d or f orbitals in its semilocal first stage alone.", "It ends 31 meV per atom below the state that HSE06 reaches from r²SCAN+rVV10's moments alone, on the same structure.", "HSE06 with spin–orbit coupling isn't set up here for magnets. The change that the coupling makes in r²SCAN+rVV10 would leave a gap of 2.74 eV, but what it does to this partly filled shell there needn't hold in HSE06.", "The remaining notes are on the crystal's structure and ground state.", "The magnetic order is undecided, since the lowest states are too close to rank with confidence.", "The magnetic order is in doubt, since the runs that ranked the orders may have filled the orbitals differently.", "Two rougher runs on one structure, from the same starting spins, ended 33 meV per atom apart, probably in different states of the electrons, so the differences between the crystal's magnetic orders are in doubt.", "A run with spin–orbit coupling can settle in several states, so it was started both afresh and from the saved density of a run without the coupling. The start from the density gives the values with the coupling, since it ended 69 meV per Ce atom below the fresh start, which had a gap of 0.59 eV. These starts can't rule out a still lower state. Each run that read the density was on the DFT code, and its time includes a repeat of the run that saved it."]}, "run_times": {"this_property": ["HSE06 single point with band energies, 2 runs (11 atoms, 3×3×3 k-mesh, bands at 6 k-points, spin-polarised): 7.8 to 20 min each on 16 vCPUs (Intel Xeon).", "PBEsol+U single point (11 atoms, 8 k-points, spin-polarised): 29 s on 4 vCPUs (Intel Xeon).", "PBEsol+U single point (11 atoms, 8 k-points, spin-polarised): 9 s on 16 vCPUs (Intel Xeon).", "PBEsol+U search for the lowest filling of the orbitals (11 atoms, 8 k-points, spin-polarised, light settings): 42 s on 4 vCPUs (Intel Xeon).", "Together these used 7.5 vCPU-hours."]}}